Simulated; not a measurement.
{"formula": "InCrSe3", "space_group": "P2_1/m", "property": "a calculation that gave no result", "of": {"calculation": "the peeling of one layer"}, "method": {"name": "the peeling of one layer, for the crystal as relaxed in r²SCAN+rVV10", "program": "The DFT code for the ground state"}, "notes": ["The remaining notes are on the crystal's structure and ground state.", "Without a U, the gap in r²SCAN+rVV10 of a compound with moments on an open d shell can be several times too narrow.", "r²SCAN+rVV10 can choose the wrong magnetic order, or give one to a crystal that really has none."], "caution": "Some of these results are doubtful; see the notes after them.", "structure": {"cell": {"a": 6.71, "b": 3.798, "c": 9.084, "beta": 89.42}, "sites": [["In", "2e", 0.0905, 0.25, 0.2735], ["Cr", "2e", 0.4185, 0.25, 0.6616], ["Se", "2e", 0.1233, 0.25, 0.8373], ["Se", "2e", 0.4536, 0.25, 0.1804], ["Se", "2e", 0.7362, 0.25, 0.4994]], "relaxed_in": "r²SCAN+rVV10", "starting_structure": "a calculated one from the Alexandria database"}, "ground_state": {"method": "r²SCAN+rVV10", "program": "dft", "energy_above_hull_meV_per_atom": 46, "magnetic_order": "antiferromagnetic"}, "notes_on_the_results": {"notes": ["Those differ slightly, which adds to the error of any difference between the runs, and can by itself fail a check.", "One of the crystal's layers was to be taken out into vacuum, but the free layer's band gap or moments differ so much from the crystal's that its magnetic electrons may have settled in another state, so the two energies aren't compared.", "The remaining notes are on the crystal's structure and ground state.", "Another structure of this formula, one built by analogy with a form of GaCrSe₃, in space group Pnma, lies 15 meV per atom below the crystal."]}, "run_times": {"this_calculation": ["r²SCAN+rVV10 single point, 2 runs (20 atoms, spin-polarised): 14 s (24 k-points, cell with vacuum) and 30 s (96 k-points) on 16 vCPUs.", "r²SCAN+rVV10 single point (20 atoms, 24 k-points, spin-polarised, cell with vacuum): 2.3 min on 16 vCPUs (AMD EPYC).", "Together these used 49 vCPU-minutes."]}}